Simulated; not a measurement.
{"formula": "CrMnIrAl", "space_group": "F-43m", "property": "Bader charges", "method": {"name": "r²SCAN, with Bader's analysis of the density", "program": "our DFT code", "known_error": "In our tests on over 100 crystals, our DFT code's and VASP's mean charges of an element differed by 0.01 e in the median, and by about 0.3 e at most, in perchlorates, where our DFT code's match a calculation with all the electrons."}, "notes": ["A Bader charge is not an oxidation state: in a salt it's usually smaller, and in an alloy it also counts how the atoms share the space.", "Our own script averages the atoms' charges, and gives any maximum of the density on a bond between two like atoms of a non-metal or metalloid to those atoms.", "Electrons between the atoms, as in an electride, count as an atom's unless the density has a maximum there.", "The values leave out spin–orbit coupling.", "The remaining notes are on the crystal's structure and ground state.", "r²SCAN can give a metal moments that are too large, or that the real one lacks, and can choose the wrong order."], "structure": {"cell": {"a": 6.033}, "sites": [["Cr", "4a", 0, 0, 0], ["Mn", "4c", 0.25, 0.25, 0.25], ["Ir", "4b", 0.5, 0.5, 0.5], ["Al", "4d", 0.75, 0.75, 0.75]], "relaxed_in": "r²SCAN", "starting_structure": "a calculated one from the Open Quantum Materials Database"}, "values": {"mean_charges_e": {"Cr": 0.43, "Mn": 0.6, "Ir": -2.85, "Al": 1.82}, "mean_basin_volumes_Å3": {"Cr": 12.1, "Mn": 10.8, "Ir": 25.9, "Al": 6.2}}, "ground_state": {"method": "r²SCAN", "program": "our DFT code", "energy_above_hull_meV_per_atom": 0, "magnetic_order": "ferrimagnetic"}, "run_times": {"this_property": ["Our DFT code, r²SCAN single point with Bader charges (4 atoms, 16×16×16 k-mesh, spin-polarised): 50 s on 4 vCPUs (AMD EPYC)."]}}